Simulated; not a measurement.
{"formula": "CsCdInTe3", "space_group": "C2/c", "property": "relaxed structure and ground state", "method": {"name": "r²SCAN", "program": "VASP 6.6.1", "in_general": "The crystal is relaxed with density functional theory in VASP, a plane-wave PAW code, using r²SCAN, a meta-GGA functional, with spin. DFT starts from a learned potential's guess (PET-MAD or PET-OMat) where that lies near the starting structure, and from the starting structure too where the guess goes far. A few collinear magnetic orders are tried wherever a moment survives, and the relaxation keeps the starting symmetry unless such an order lowers it. All this is at 0 K, for perfectly ordered crystals, without zero-point energy, spin–orbit coupling, a Hubbard U or long-range dispersion forces. VASP gives the energies, forces and stresses, and our own optimiser moves the atoms and the cell, with the stress corrected for the finite cutoff.", "caveats": ["Spin–orbit coupling, which is left out, may narrow this gap. In our tests on 257 tellurides, pooled over methods from PBE and r²SCAN to hybrids and G₀W₀, it took 0.2 eV off the gap in the median, and up to 0.6."]}, "values": {"volume_Å3_per_atom": 41.35, "density_g_per_cm3": 4.97, "formation_energy_eV_per_atom": -0.822, "cohesive_energy_eV_per_atom": 2.65, "band_gap_eV": 1.68, "least_direct_gap_eV": 1.68, "magnetic_order": "none"}, "structure": {"cell": {"a": 12.718, "b": 12.719, "c": 24.747, "beta": 97.4}, "sites": [["Cs", "8f", 0.0819, 0.3113, 0.077], ["Cs", "8f", 0.1669, 0.0623, 0.4228], ["Cd", "4e", 0, 0.44, 0.25], ["Cd", "4e", 0, 0.9352, 0.25], ["Cd", "8f", 0.2474, 0.3123, 0.7496], ["In", "8f", 0.0324, 0.3123, 0.878], ["In", "8f", 0.2178, 0.0619, 0.6224], ["Te", "8f", 0.0749, 0.1865, 0.5525], ["Te", "8f", 0.0986, 0.072, 0.1804], ["Te", "8f", 0.1165, 0.4468, 0.6794], ["Te", "8f", 0.1335, 0.3039, 0.3201], ["Te", "8f", 0.1521, 0.1781, 0.8202], ["Te", "8f", 0.1753, 0.4367, 0.9478]], "relaxed_in": "r²SCAN", "starting_structure": "a measured one from the Crystallography Open Database", "before_relaxation": {"space_group": "C2/c", "cell": {"a": 12.523, "b": 12.517, "c": 24.441, "beta": 97.38}, "sites": [["Cs", "8f", 0.0813, 0.3122, 0.0762], ["Cs", "8f", 0.1681, 0.0627, 0.4238], ["Cd", "4e", 0, 0.4395, 0.25], ["Cd", "4e", 0, 0.9357, 0.25], ["Cd", "8f", 0.2478, 0.3127, 0.75], ["In", "8f", 0.0321, 0.3124, 0.8782], ["In", "8f", 0.218, 0.0625, 0.6221], ["Te", "8f", 0.0756, 0.1875, 0.552], ["Te", "8f", 0.0979, 0.0718, 0.1795], ["Te", "8f", 0.1172, 0.4477, 0.6793], ["Te", "8f", 0.1331, 0.3033, 0.3205], ["Te", "8f", 0.1525, 0.1774, 0.8206], ["Te", "8f", 0.1746, 0.4374, 0.9479]]}}, "measured": ["Measured at an unlisted temperature: a = 12.523 Å, b = 12.517 Å, c = 24.441 Å and β = 97.38° (Li et al., Chemistry of Materials, 2013; COD 4001777). The relaxed volume is 4.5% larger. In the measured cell, the relaxed fractional coordinates put every atom within 0.03 Å of its measured place."], "notes_on_the_results": {"notes": ["Relaxed CsCdInTe₃: space group C2/c, 48 atoms in the primitive cell, 41.35 Å³ per atom, 4.97 g/cm³", "Neighbours: Cs1 and Cs2 have 8 Te (6 at 3.89 to 3.98 and 2 at 4.51 to 4.57 Å) and 2 Cs at 4.48 to 4.52 Å. Cd1, Cd2 and Cd3 have 4 Te at 2.82 to 2.85 Å [CdTe₄ tetrahedron, angles 105 to 119°]. In1 and In2 have 4 Te at 2.80 to 2.83 Å [InTe₄ tetrahedron, angles 105 to 119°]. Te1 and Te6 have 2 In at 2.82 to 2.83 Å (105 to 106° apart) and 4 Cs (2 at 3.89 to 3.90 and 2 at 4.51 to 4.57 Å). Te2, Te3, Te4 and Te5 have 1 In at 2.80 Å, 2 Cd at 2.82 to 2.85 Å and 2 Cs at 3.96 to 3.98 Å.", "Formation energy: −0.822 eV per atom, from bcc Cs (space group Im-3m), hcp Cd (space group P6_3/mmc), tetragonal In (space group I4/mmm) and trigonal Te (space group P3_121).", "Magnetism: no moments survive from a start with parallel spins.", "Band gap (r²SCAN): 1.68 eV, direct, at Γ. Spin–orbit coupling, which is left out, may narrow this gap. In our tests on 257 tellurides, pooled over methods from PBE and r²SCAN to hybrids and G₀W₀, it took 0.2 eV off the gap in the median, and up to 0.6."]}, "run_times": {"this_calculation": ["The learned potential PET-MAD, first guess at the structure, which DFT may not use (48 atoms): 14 s on 4 vCPUs (AMD EPYC).", "VASP, r²SCAN single point (48 atoms, 4 k-points, spin-polarised, light settings): 25 min on 16 vCPUs (AMD EPYC).", "The learned potential PET-OMat, finite-difference Hessian to precondition DFT's relaxation, 2 runs (48 atoms): 16 to 21 s each on 4 vCPUs (AMD EPYC).", "VASP, r²SCAN relaxation (48 atoms, 4 k-points, 9 steps): 2.5 h on 16 vCPUs (AMD EPYC).", "VASP, r²SCAN relaxation (48 atoms, 15 k-points, 3 steps): 58 min on 32 vCPUs (AMD EPYC).", "VASP, r²SCAN single point with band energies (48 atoms, 9 k-points, bands at 38 k-points): 2.9 h on 16 vCPUs (AMD EPYC).", "Together these used 125 vCPU-hours."]}}